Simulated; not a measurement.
{"formula": "La2MgSn9", "space_group": "P4/mmm", "property": "relaxed structure and formation energy", "method": {"name": "r²SCAN", "program": "dft", "known_error": "On alloys and other crystals with few anions or none in our tests, it missed measured formation enthalpies by 0.05 eV per atom and volumes by 1.5% on average. Its competing phases and elements may have used any of our builds. Put on one zero, their energies agreed within 0.13 meV per atom in nine of ten, but about one magnetic run in fifty ended in another state."}, "notes": ["A learned potential took the relaxation's first steps, and DFT finished it. No distortion of lower symmetry was looked for, except any that an order of spins or orbitals brings, so the crystal may be unstable against one.", "The values with spin–orbit coupling rest on a further run, with no atom moved. All the others leave it out.", "The hull is built from a list of measured and predicted phases of these elements, in the same method. Most of those were relaxed by a learned potential and then loosely by DFT, which in a few left the potential's cell as it was.", "The states at the Fermi level are averaged over about 0.1 eV.", "A label such as Sn1 counts that element's sites, in the structure's order.", "The formation energy is relative to double hcp La, hcp Mg and grey Sn.", "Our list of phases has no other structure of this formula, so none was compared.", "r²SCAN puts grey tin, the reference for Sn, about 0.1 eV per atom too far below white tin, the metal (against the real difference in Mehl et al., arXiv:2010.07168). So a metal's formation energy can be about 0.1 eV too high for each Sn atom, as our fit to measured intermetallics also finds, with a wide scatter. That changes its energy above the hull only where elemental Sn is a competing phase."], "structure": {"cell": {"a": 4.779, "c": 14.144}, "sites": [["La", "2g", 0, 0, 0.3342], ["Mg", "1a", 0, 0, 0], ["Sn", "1c", 0.5, 0.5, 0], ["Sn", "2e", 0, 0.5, 0.5], ["Sn", "2h", 0.5, 0.5, 0.3267], ["Sn", "4i", 0, 0.5, 0.1546]], "relaxed_in": "r²SCAN", "before_relaxation": {"source": "a calculated one from the Alexandria database", "space_group": "P4/mmm", "cell": {"a": 4.784, "c": 14.271}, "sites": [["La", "2g", 0, 0, 0.3356], ["Mg", "1a", 0, 0, 0], ["Sn", "1c", 0.5, 0.5, 0], ["Sn", "2e", 0, 0.5, 0.5], ["Sn", "2h", 0.5, 0.5, 0.3273], ["Sn", "4i", 0, 0.5, 0.1561]]}}, "values": {"formation_energy_eV_per_atom": -0.333, "energy_above_hull_meV_per_atom": 74, "cohesive_energy_eV_per_atom": 3.58, "band_gap_eV": 0.0, "states_at_fermi_level_per_eV_per_atom": 0.52, "unenhanced_sommerfeld_coefficient_mJ_per_K2_per_mol_of_atoms": 1.22, "density_g_per_cm3": 7.04, "volume_Å3_per_atom": 26.93, "magnetic_order": "none", "formation_energy_with_spin_orbit_eV_per_atom": -0.331, "band_gap_with_spin_orbit_eV": 0.0, "states_at_fermi_level_with_spin_orbit_per_eV_per_atom": 0.53, "dimensions_of_bonding": 3, "is_polar": false, "nearest_neighbours_Å": {"Mg–Sn": 3.24, "Sn–Sn": 3.24, "La–Sn": 3.35}, "neighbours": {"La": "12 Sn (4 at 3.35, 4 at 3.38 and 4 at 3.49 Å) [cuboctahedron]", "Mg": "12 Sn (8 at 3.24 and 4 at 3.38 Å) [cuboctahedron]", "Sn1": "8 Sn at 3.24 Å and 4 Mg at 3.38 Å", "Sn2": "4 La at 3.35 Å and 8 Sn (4 at 3.38 and 4 at 3.42 Å) [cuboctahedron]", "Sn3": "4 La at 3.38 Å and 8 Sn (4 at 3.41 and 4 at 3.42 Å) [cuboctahedron]", "Sn4": "2 Mg at 3.24 Å, 8 Sn (2 at 3.24, 4 at 3.38 and 2 at 3.41 Å) and 2 La at 3.49 Å [cuboctahedron]"}, "lowest_mixture_of_other_formulas": [{"formula": "La2Sn5", "space_group": "Cmmm", "share_of_atoms": 0.583, "formation_energy_eV_per_atom": -0.641, "structure_is_from": "the Materials Project"}, {"formula": "Sn", "share_of_atoms": 0.292}, {"formula": "Mg2Sn", "space_group": "Fm-3m", "share_of_atoms": 0.125, "formation_energy_eV_per_atom": -0.26, "structure_is_from": "the Materials Project"}], "energy_above_that_mixture_meV_per_atom": 74}, "notes_on_the_results": {"notes": ["The relaxed crystal is itself among the listed phases, one from Alexandria.", "No moments survive from a start with parallel spins."]}, "run_times": {"relaxation_and_ground_state": ["The learned potential PET-MAD, first guess at the structure, which DFT may not use (12 atoms): 11 s on 4 vCPUs (AMD EPYC).", "r²SCAN single point, 3 runs (12 atoms): from 14 s (128 k-points, light settings) to 22 s (128 k-points, spin-polarised, light settings) on 4 vCPUs (AMD EPYC), summing to 54 s.", "r²SCAN relaxation, 3 runs (12 atoms): from 10 s (128 k-points, 4 steps) to 19 s (300 k-points, 5 steps) on 16 vCPUs (AMD EPYC), summing to 42 s.", "r²SCAN single point with band energies (12 atoms, 128 k-points, bands at 102 k-points): 14 s on 16 vCPUs (AMD EPYC).", "r²SCAN single point with density of states (12 atoms, 72 k-points, 576-point k-mesh for the density of states): 10 s on 16 vCPUs (AMD EPYC).", "r²SCAN+SOC single point with density of states (12 atoms, 72 k-points, 576-point k-mesh for the density of states): 30 s on 16 vCPUs (AMD EPYC).", "Together these used 30 vCPU-minutes."]}}